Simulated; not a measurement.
{"formula": "Ag5SF2", "space_group": "Cm", "property": "relaxed structure and formation energy", "method": {"name": "r²SCAN", "program": "dft", "known_error": "On compounds other than oxides and halides in our tests, it missed measured formation enthalpies by 0.06 eV per atom and volumes by 1.6% on average. Its competing phases and elements may have used any of our builds. Put on one zero, their energies agreed within 0.13 meV per atom in nine of ten, but about one magnetic run in fifty ended in another state."}, "notes": ["A learned potential took the relaxation's first steps, and DFT finished it. No distortion of lower symmetry was looked for, except any that an order of spins or orbitals brings, so the crystal may be unstable against one.", "The hull is built from a list of measured and predicted phases of these elements, in the same method. Most of those were relaxed by a learned potential and then loosely by DFT, which in a few left the potential's cell as it was.", "In our tests the cohesive energies of 22 transition metals missed by 0.4 eV per atom on average, and a compound carries its elements' errors in proportion.", "The states at the Fermi level are averaged over about 0.1 eV.", "A label such as Ag1 counts that element's sites, in the structure's order.", "The formation energy is relative to fcc Ag, orthorhombic S₈ and F₂ molecules.", "Our list of phases has no other structure of this formula, so none was compared."], "structure": {"cell": {"a": 11.725, "b": 3.148, "c": 7.993, "beta": 117.08}, "sites": [["Ag", "2a", 0, 0, 0], ["Ag", "2a", 0.1312, 0, 0.6882], ["Ag", "2a", 0.2943, 0, 0.4968], ["Ag", "2a", 0.5712, 0, 0.3322], ["Ag", "2a", 0.7296, 0, 0.1588], ["S", "2a", 0.3166, 0, 0.9862], ["F", "2a", 0.4881, 0, 0.7549], ["F", "2a", 0.9484, 0, 0.4221]], "relaxed_in": "r²SCAN", "before_relaxation": {"source": "a calculated one from the Alexandria database", "space_group": "Cm", "cell": {"a": 11.905, "b": 3.16, "c": 8.196, "beta": 117.03}, "sites": [["Ag", "2a", 0, 0, 0], ["Ag", "2a", 0.1369, 0, 0.6872], ["Ag", "2a", 0.3011, 0, 0.4946], ["Ag", "2a", 0.5783, 0, 0.3315], ["Ag", "2a", 0.7329, 0, 0.1546], ["S", "2a", 0.3181, 0, 0.984], ["F", "2a", 0.4909, 0, 0.7557], ["F", "2a", 0.9551, 0, 0.4204]]}}, "values": {"formation_energy_eV_per_atom": -0.604, "energy_above_hull_meV_per_atom": 62, "cohesive_energy_eV_per_atom": 2.99, "band_gap_eV": 0.0, "states_at_fermi_level_per_eV_per_atom": 0.14, "unenhanced_sommerfeld_coefficient_mJ_per_K2_per_mol_of_atoms": 0.34, "density_g_per_cm3": 7.71, "volume_Å3_per_atom": 16.42, "magnetic_order": "none", "dimensions_of_bonding": 3, "is_polar": true, "nearest_neighbours_Å": {"Ag–F": 2.23, "Ag–S": 2.38}, "neighbours": {"Ag1": "2 F at 2.47 Å, 2 S at 2.63 Å and 6 Ag (2 at 2.86, 2 at 2.87 and 2 at 3.15 Å)", "Ag2": "3 F (1 at 2.23 and 2 at 2.53 Å), 1 S at 2.38 Å and 5 Ag (1 at 2.94, 2 at 3.04 and 2 at 3.15 Å)", "Ag3": "3 F (1 at 2.27 and 2 at 2.66 Å) and 7 Ag at 2.81 to 3.15 Å", "Ag4": "2 F at 2.45 Å (80° apart), 9 Ag at 2.78 to 3.15 Å and 1 S at 3.01 Å", "Ag5": "1 F at 2.47 Å, 2 S at 2.59 Å and 7 Ag at 2.78 to 3.15 Å", "S": "6 Ag (5 at 2.38 to 2.63 and 1 at 3.01 Å)", "F1": "5 Ag (1 at 2.27, 2 at 2.47 and 2 at 2.53 Å)", "F2": "6 Ag at 2.23 to 2.66 Å"}, "lowest_mixture_of_other_formulas": [{"formula": "Ag2F", "space_group": "P-3m1", "share_of_atoms": 0.5, "formation_energy_eV_per_atom": -0.847, "structure_is_from": "the Materials Project"}, {"formula": "Ag2S", "space_group": "Cmcm", "share_of_atoms": 0.25, "formation_energy_eV_per_atom": -0.125, "structure_is_from": "the Materials Project"}, {"formula": "Ag3SF2", "space_group": "Immm", "share_of_atoms": 0.25, "formation_energy_eV_per_atom": -0.845, "structure_is_from": "Alexandria"}], "energy_above_that_mixture_meV_per_atom": 62}, "notes_on_the_results": {"notes": ["Through its 0 to 2 S and 1 to 3 F, each Ag shares edges with 3 to 4 Ag, and corners with 8 to 12 Ag (Ag–S/F–Ag 61 to 174°).", "No lower state came from starting with parallel spins. The first, coarse run had moments, which died in the relaxation."]}, "run_times": {"relaxation_and_ground_state": ["The learned potential PET-MAD, first guess at the structure, which DFT may not use (8 atoms): 13 s on 4 vCPUs (AMD EPYC).", "r²SCAN single point, 2 runs (8 atoms): 15 s (81 k-points, spin-polarised) and 18 s (288 k-points, light settings) on 4 vCPUs (AMD EPYC).", "r²SCAN single point, 3 runs (8 atoms): from 7 s (288 k-points, spin-polarised, light settings) to 11 s (735 k-points) on 16 vCPUs (AMD EPYC), summing to 29 s.", "r²SCAN relaxation, 3 runs (8 atoms): from 34 s (288 k-points, spin-polarised, 7 steps) to 49 s (735 k-points, 13 steps) on 16 vCPUs (AMD EPYC), summing to 2.0 min.", "r²SCAN single point with band energies (8 atoms, 400 k-points, bands at 482 k-points): 15 s on 16 vCPUs (AMD EPYC).", "Together these used 47 vCPU-minutes."]}}